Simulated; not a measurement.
{"formula": "Rb2LiCoO4", "space_group": "Fddd", "property": "band gap", "method": {"name": "HSE06, without phonons or spin–orbit coupling", "program": "dft", "known_error": "In our tests on 44 magnetic insulators of 3d metals, HSE06 missed the measured gap, mostly an edge of absorption, by 0.7 eV on average, and was usually too wide."}, "notes": ["Whether the gap is direct is judged in the zone of the magnetic cell, which is twice as large as the crystal's primitive cell and folds its bands.", "The remaining notes are on the crystal's structure and ground state.", "r²SCAN+U can choose the wrong magnetic order, or give one to a crystal that really has none."], "values": {"band_gap_eV": 2.38, "gap_type": "direct", "least_direct_gap_eV": 2.38, "sizes_of_the_largest_moments_within_atomic_spheres_μB": {"Co": 2.39, "O": 0.3}}, "structure": {"origin_choice": 2, "cell": {"a": 4.873, "b": 11.799, "c": 19.442}, "sites": [["Rb", "16g", 0.125, 0.125, 0.2998], ["Li", "8a", 0.125, 0.125, 0.125], ["Co", "8b", 0.125, 0.125, 0.625], ["O", "32h", 0.1022, 0.2844, 0.8342]], "relaxed_in": "r²SCAN+U (U = 2.3 eV on Co)", "starting_structure": "a calculated one from the Alexandria database"}, "ground_state": {"method": "r²SCAN+U", "program": "dft", "energy_above_hull_meV_per_atom": 110, "band_gap_eV": 1.17, "magnetic_order": "antiferromagnetic"}, "run_times": {"this_property": ["HSE06 single point with band energies (32 atoms, 18 k-points, bands at 6 k-points, spin-polarised): 55 s on 32 vCPUs (Intel Xeon)."]}}